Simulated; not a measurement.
{"formula": "Ba2CrPuO6", "space_group": "Fm-3m", "property": "magnetic ordering temperature, exchange couplings and magnons", "method": {"name": "r²SCAN linear response, with a classical Monte Carlo", "program": "The DFT code and UppASD 6.0.2", "known_error": "On insulators it came within a fifth of the measured ordering temperature for 10 of 16 in our first test, but within a quarter for only 3 of 11 in a second, where it gave 0.5 to 5 times the measured one."}, "notes": ["The spins are turned slightly, with all the electrons free to relax, and the energy is mapped on E = −Σ J e·e over pairs of unit vectors, so a positive J favours parallel spins.", "The response is on a k-mesh of 216 points, with 112 empty bands and a smearing of 0.05 eV.", "The response leaves out the U with which the crystal was relaxed.", "The Curie–Weiss temperature is much rougher than an ordering temperature, and can have the wrong sign where couplings compete.", "With the same couplings, quantum spins S would have mean-field and Curie–Weiss temperatures (S + 1)/S times as large as these classical ones.", "For Cr, Mn, Fe and Ni, r²SCAN's couplings are about 1.1 to 1.7 times too strong (judging by Alaei et al., arXiv:2504.15764). Classical spins order too low, which partly hides that in the temperature.", "The remaining notes are on the crystal's structure and ground state.", "In our tests on oxides, the gap in r²SCAN with a U missed measured ones by 0.5 eV on average, and was about as often too wide as too narrow.", "r²SCAN+U can choose the wrong magnetic order, or give one to a crystal that really has none."], "caution": "Some of these results are doubtful; see the notes after them.", "structure": {"cell": {"a": 8.291}, "sites": [["Ba", "8c", 0.25, 0.25, 0.25], ["Cr", "4a", 0, 0, 0], ["Pu", "4b", 0.5, 0.5, 0.5], ["O", "24e", 0.2429, 0, 0]], "relaxed_in": "r²SCAN+U (U = 1 eV on Cr and 1 eV on Pu)", "starting_structure": "a calculated one from the Open Quantum Materials Database"}, "values": {"curie_temperature_K": null}, "ground_state": {"method": "r²SCAN+U", "program": "dft", "energy_above_hull_meV_per_atom": 10, "magnetic_order": "ferrimagnetic"}, "notes_on_the_results": {"notes": ["Because of the f moments of Pu, none of the figures below is given as a value.", "In this calculation it is an insulator. Its spins are Cr 2.94 and Pu 2.94 μB, with what they induce around them. Spin–orbit coupling is left out, and the functional describes the f moments of Pu badly, so what follows may be far from the truth.", "The chief couplings in meV, each with the first atom's number of such neighbours and how their spins lie: Cr–Pu −6.10 (6 at 4.15 Å, opposed); Cr–Cr −1.35 (6 at 5.86 Å, parallel), −0.32 (6 at 5.86 Å, parallel); Pu–Pu −0.28 (6 at 8.29 Å, parallel).", "All of one atom's couplings add up to: Cr +27.4, Pu +35.8 meV. In such a sum each counts as positive where it favours this order. The model fades them out between 7 and 14 Å, and each sum is of the faded ones, though the chief couplings are given whole. In the model, parallel spins lie 37 meV per spin above this order, with the structure held.", "In the model this order is stable against every small turn, so no spiral, canting or other order lies lower.", "In a classical Monte Carlo (UppASD) it orders at 82 K, against 123 K in mean field. The Curie–Weiss temperature is −164 K for these classical spins.", "Magnons, by UppASD's linear spin-wave theory without anisotropy: their band is 25 meV wide, and long waves travel at 8.1 km/s.", "In our tests this response put near neighbours' couplings up to about 4 meV too far in favour of the order that it started from. With couplings as weak as these, that can decide whether the order is stable, and raise its temperature and its magnons' energies and speeds.", "The remaining notes are on the crystal's structure and ground state.", "The ground state's moments on plutonium are the spins alone, without the orbital moments that spin–orbit coupling brings. The real moments on plutonium, and their order, may be quite different, or they may vanish.", "An order of the f orbitals shifts atoms by up to 0.02 Å, which is averaged out in the structure that is given."]}, "run_times": {"this_property": ["r²SCAN single point (10 atoms, 5×5×5 k-mesh, spin-polarised, light settings): 43 s on 4 vCPUs (Intel Xeon).", "r²SCAN single point with exchange couplings (10 atoms, 6×6×6 k-mesh, spin-polarised): 95 s on 16 vCPUs (AMD EPYC).", "UppASD, classical Heisenberg Monte Carlo temperature scan with the model's ground state and spin waves (2 spins and 170 couplings per cell, supercells of some thousands of spins): 29 s on 16 vCPUs (AMD EPYC).", "Together these used 36 vCPU-minutes."]}}